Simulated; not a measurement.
{"formula": "Ca2MgWO6", "space_group": "P2_1/c", "property": "point defect", "of": {"defect": "Li on Ca's site"}, "method": {"name": "DD-RSH-CAM supercell at one k-point, with the atoms held where r²SCAN left them after a search in PBEsol, and corrected for its size", "program": "VASP 6.6.1, with our DFT code for the band gap and the permittivities, and pydefect 0.10.1 for the correction", "known_error": "Four deep acceptors' levels were 0.4 to 1.2 eV deeper than measured."}, "notes": ["Charges from +1 to −1 were calculated, in a supercell of 80 atoms whose images lie 10.8 Å apart. There, at one mean-value k-point, away from Γ, VASP relaxed ten defect structures with PBEsol, and then, with r²SCAN, the best at each charge that the defect held. A relaxation stops, often at its first step in the second functional, once it is predicted to gain under 4 meV more in the first or 8 meV in the second, and that gain is counted. One that runs out of steps may have up to 50 meV left. The size correction (after Kumagai and Oba) uses a static permittivity of 18 to 21 by axis.", "This Li has no valence electron left to give once the defect's charge is −1, so at +1 the further holes are on the host's atoms. Only the nearest neighbours are listed, so longer bonds may be left out.", "The remaining notes are on the crystal's structure and ground state.", "In a wide-gap oxide of Ti, V, Nb, Ta, Mo or W, the gap in r²SCAN is typically 0 to 15% below the measured edge of absorption, by our tests."], "caution": "Some of these results are doubtful; see the notes after them.", "values": {"host_band_gap_eV": 6.15, "stable_charges": [1, 0, -1], "transition_levels": [{"charges": "+1/0", "above_valence_band_eV": 1.86, "below_conduction_band_eV": 4.29}, {"charges": "0/-1", "above_valence_band_eV": 2.2, "below_conduction_band_eV": 3.95}]}, "structure": {"cell": {"a": 5.402, "b": 5.556, "c": 9.396, "beta": 124.95}, "sites": [["Ca", "4e", 0.2362, 0.0509, 0.7478], ["Mg", "2a", 0, 0, 0], ["W", "2d", 0.5, 0, 0.5], ["O", "4e", 0.17, 0.1953, 0.4563], ["O", "4e", 0.2589, 0.7162, 0.4509], ["O", "4e", 0.3483, 0.0276, 0.2595]], "relaxed_in": "r²SCAN", "starting_structure": "a measured one from the Crystallography Open Database"}, "ground_state": {"method": "r²SCAN", "program": "our DFT code", "energy_above_hull_meV_per_atom": 0, "magnetic_order": "none"}, "notes_on_the_results": {"notes": ["VASP then ran DD-RSH-CAM on three of the defect's structures and on the perfect cell, with the atoms held. Those are the states that were stable in r²SCAN or might become so, and the hybrid hasn't tested any other charge. The valence-band top is the perfect cell's highest level, moved by r²SCAN's step from its k-point to the true top, and the gap of 6.2 eV is DD-RSH-CAM's by our DFT code. These values leave out spin–orbit coupling, which narrows the ground state's gap by 0.08 eV. DD-RSH-CAM's share of exact exchange falls from 100% at short range to 24% at long range, which is the inverse of the crystal's electronic permittivity, and is half way between at 0.3 Å. Where a band edge is made of d levels whose shell isn't full, DD-RSH-CAM's gap can be far too wide: by 1 to 3 eV in the monoxides from MnO to NiO (Liu et al., 2020, J. Phys.: Condens. Matter 32, 015502). In our tests it is 0.7 eV too wide in TiO₂, whose shell is empty, and in LiCoO₂, whose cobalt has no moment, it is 6.5 eV where HSE06 gives 4.2.", "As the Fermi level rises through the gap, the defect's charge goes from +1 to 0, then −1. (+1/0) lies 1.86 eV above the valence-band top and 4.29 eV below the conduction-band bottom. (0/−1) lies 2.20 eV above the valence-band top and 3.95 eV below the conduction-band bottom.", "Counting from the valence-band top, the study from r²SCAN's energies, in HSE06's gap of 4.8 eV, has (+1/0) unsettled at 0.53 eV; (0/−1) at 1.28 eV. That puts (0/−1) 3.57 eV below HSE06's conduction-band bottom. That study's energy at a charge of 0 isn't plain r²SCAN's, whose self-interaction tends to spread a carrier. The trapped hole's energy is taken from its orbital, as calculated in the same structure without that carrier.", "At a charge of −1, it has 3 O at 2.04 to 2.07 Å, where Ca had 8 O at 2.33 to 2.73 Å (of which 5 O are now 3.02 to 3.24 Å away), and lies 0.7 Å off the site. At a charge of 0, with one unpaired electron and 71% of the atoms' spin on one O, it has 4 O at 2.04 to 2.39 Å, where Ca had 8 O at 2.33 to 2.73 Å (of which 5 O are now 3.03 to 3.31 Å away), and lies 0.8 Å off the site. At a charge of +1, it has 6 O at 2.02 to 2.87 Å, where Ca had 8 O at 2.33 to 2.73 Å (of which 2 O are now 2.90 to 3.03 Å away), and lies 0.5 Å off the site, and one O atom has moved 1.3 Å off its site, and two O have formed a bond of 1.50 Å.", "At a charge of 0, DD-RSH-CAM leaves a force of 1.2 eV/Å, net of any in the perfect cell, on an atom, so that state might gain up to some tenths of an eV by relaxing. With self-interaction taken out, the study in r²SCAN traps a hole 1.28 eV from the valence-band top, at a charge of 0. Methods can differ by half an eV or more on such a carrier, even on one structure.", "In the study in r²SCAN, the last hole at a charge of +1 is bound hardly more deeply, if at all, than one that traps itself in the perfect crystal, which gains 0.85 eV with its self-interaction avoided. So it may belong or pass to the host, and that charge may not be stable."]}, "run_times": {"this_property": ["Our DFT code, r²SCAN DFPT permittivity and Born charges with their ground state (20 atoms, 36 k-points, further k-points of its own for the field's response): 21 s on 16 vCPUs (AMD EPYC).", "Our DFT code, RPA@r²SCAN dielectric matrix at one q-point with its ground state (20 atoms, 2 k-points, 964 empty bands, 150 eV screening cutoff): 19 s on 16 vCPUs (AMD EPYC).", "Our DFT code, DD-RSH-CAM single point (20 atoms, 24 k-points): 52 s on 16 vCPUs (AMD EPYC).", "Our DFT code, DD-RSH-CAM's screened stand-in single point with band energies (20 atoms, 24 k-points, bands at 4 k-points): 85 s on 16 vCPUs (AMD EPYC).", "Our DFT code, r²SCAN single point (20 atoms, 36 k-points): 10 s on 4 vCPUs (AMD EPYC).", "Our DFT code, HSE06 single point with band energies (20 atoms, 24 k-points, bands at 4 k-points): 66 s on 16 vCPUs (AMD EPYC).", "Our DFT code, r²SCAN single point with band energies (20 atoms, 90 k-points, bands at 4 k-points): 12 s on 4 vCPUs (AMD EPYC).", "Our DFT code, r²SCAN DFPT Γ-point phonons, permittivity and Born charges with their ground state (20 atoms, 36 k-points, further k-points of its own for the field's response): 56 s on 16 vCPUs (AMD EPYC).", "pydefect, finite-size charge corrections, 22 runs: 2 to 7 s each on 4 vCPUs, summing to 67 s.", "Its runs, timed or not, include those on the perfect crystal, and the semilocal search for the defect's structures."]}}